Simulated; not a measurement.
{"material": "amorphous SiO₂/largely crystalline HfO₂ with an oxide layer of 75% In and 25% Ho", "family": "dipole layers between amorphous silica and largely crystalline hafnia", "design": {"dopant": "Ho", "codopant": "In", "share": 75}, "added_cations_1e14_per_cm2": {"Ho": 1.81, "In": 5.44}, "method": "Learned potentials made this structure. NEP89 quenched the two films, and PET-MAD relaxed them, and then, with every mass set to 25 u, melted the middle of the stack at 5000 K, held it at 3200 K for 4.5 ps, cooled it to 1400 K in 9 ps and then to 100 K, and relaxed it. r²SCAN in our DFT code at 500 eV (PAW, Γ point, dipole correction) then relaxed it for up to 12 steps, towards 0.12 eV/Å. Atoms tagged 0 stayed where the potentials put them, and those tagged 2 moved as one body. The undoped stacks' and crystalline oxides' values were calculated beforehand in our DFT code, with the same PAW files. A threshold shift is the vacuum step of a blank, which is the same stack with a layer of HfO₂, less this stack's. The learned potential is poor for open 4f shells, so it melted Y in place of Ho, and only the DFT relaxation tells the two apart. There Ho is trivalent, with its 4f electrons held in the core, so their levels are left out of the gap.", "check_against_measurements": "This method missed its check: for six elements, differences between mean shifts were 0.32 V off, where 0.25 was allowed and predicting no change gives 0.44. That supports a large change's direction, and not its size. The other quantities are unchecked. No measured shift was compared for Ho. No measured shift was compared for In.", "limits": "There is no silicon channel, gate metal or fixed charge, and the layer was put at the interface by hand. The potentials have no explicit long-range electrostatics. PET-MAD's energies favour large dipoles more than r²SCAN's do, so it probably exaggerates differences between layers. The slab's free faces can set its gap. The melt's height is fixed by an assumed volume for each oxide, which the added thickness mostly repeats.", "note": "This is one small glass. Its step scatters from glass to glass by 0.6 to 1.2 V, depending on the layer, so only the mean of many is a prediction. A state's shares are as our DFT code divides it among the atoms, and another division would give other shares.", "caution": "Some of these results are doubtful; see the notes after them.", "zero_of_the_shifts": "The blank only adds HfO₂ to HfO₂, which should shift nothing, yet its vacuum step lies 0.26 ± 0.05 V from that of the stack with no layer, for an unknown cause. So the zero of these shifts is unsure by about that much, and those from the blank were mostly more negative than the measured ones. This layer's mean shift is negative from the blank and positive from the stack with no layer, so the calculation doesn't show which way it moves a threshold.", "threshold_shift_of_all_cells_V": {"mean": -0.193, "standard_error": 0.067, "cells": 126, "mean_from_the_stack_with_no_layer": 0.059}, "r2SCAN": {"vacuum_step_hafnia_less_silica_eV": -1.069, "slab_gap_eV": 3.169, "highest_filled_state_shares": {"O": 0.95, "Si": 0.0, "Hf": 0.05, "In": 0.0, "Ho": 0.0}, "lowest_empty_state_shares": {"O": 0.56, "Si": 0.01, "Hf": 0.05, "In": 0.35, "Ho": 0.02}, "threshold_shift_V": 0.296, "largest_force_left_eV_per_angstrom": 0.013, "dopants": {"Ho": {"effective_coordination_number": 5.05, "oxygen_bond_angstrom": 2.233, "share_of_its_oxygens_on_Si": 0.36, "share_of_its_oxygens_on_Hf": 0.55}, "In": {"effective_coordination_number": 4.57, "oxygen_bond_angstrom": 2.119, "share_of_its_oxygens_on_Si": 0.25, "share_of_its_oxygens_on_Hf": 0.7}}, "Si_O_Si_bridges": 45, "oxygens_on_one_Si": 6, "O_O_bonds": 0}, "structure_from_the_learned_potentials": {"cell_angstrom": [10.5, 10.5, 29.0], "elements": "O O O O O O Si O O O O Si O Si O O O O O O Si Si O O O Si O O Si Si O O Si O O O Si Si O O O Si O Si O Si O O O O O Si Si Si O O Si Si O Si O Si O Si O O O Si O O O Si O O O Hf O O O Hf Hf Hf O O O Hf Hf O O O O O O O O O O O Hf O O Hf O Hf O Hf O O Hf Hf O O Hf O O Hf Hf Hf O O O O O Hf Hf Hf O O O O O O Hf O O O Hf Hf O O Hf Hf O O In O O In O O In In O O O O In O O In O O Ho Ho", "tags": "10001101011011010100010001101011110100110100101110011000110110110010001012112222121121221212222111111221211221212112211222212111121221121112221211111111111111111111", "positions_angstrom": [[8.789, 7.672, 12.526], [0.661, 9.747, 8.221], [6.392, 0.08, 5.956], [7.056, 6.276, 7.846], [9.088, 1.39, 12.108], [6.549, 4.466, 9.682], [3.548, 4.322, 8.468], [10.39, 3.688, 12.095], [1.014, 5.761, 5.598], [2.236, 8.527, 9.959], [6.204, 8.079, 13.03], [2.032, 4.522, 5.897], [3.907, 6.486, 12.218], [6.452, 9.457, 9.979], [0.21, 8.219, 6.103], [8.641, 2.07, 9.518], [8.786, 9.761, 6.946], [3.652, 5.32, 9.746], [6.623, 9.384, 8.37], [3.448, 2.837, 9.115], [7.683, 5.137, 8.777], [3.308, 9.706, 10.314], [4.848, 4.446, 7.498], [6.923, 8.059, 6.02], [3.56, 4.6, 5.245], [10.188, 6.446, 9.585], [7.208, 2.937, 11.614], [0.083, 6.417, 8.009], [0.733, 9.13, 9.688], [8.781, 2.547, 7.97], [4.96, 4.132, 11.757], [2.402, 4.302, 11.867], [1.203, 10.387, 12.188], [2.803, 10.197, 11.822], [0.452, 0.403, 5.843], [0.848, 5.836, 13.367], [10.4, 6.648, 6.399], [6.131, 1.59, 6.523], [0.673, 5.724, 10.621], [5.866, 8.151, 15.56], [1.228, 3.154, 5.448], [0.928, 4.953, 12.038], [7.602, 1.926, 7.083], [0.953, 1.858, 6.409], [10.114, 8.018, 9.944], [5.069, 4.354, 5.892], [8.734, 5.797, 9.809], [4.88, 9.414, 10.395], [7.021, 5.736, 11.999], [2.431, 1.623, 7.018], [10.278, 2.245, 7.463], [10.213, 2.298, 12.87], [7.985, 1.667, 10.944], [3.51, 1.493, 8.211], [5.62, 2.829, 5.571], [5.017, 1.381, 7.677], [7.265, 7.375, 12.015], [6.479, 4.347, 11.295], [8.871, 6.285, 5.913], [3.707, 5.132, 11.39], [0.469, 10.333, 10.742], [7.275, 6.494, 6.254], [7.11, 8.106, 10.574], [9.514, 8.629, 13.614], [2.263, 4.556, 7.509], [8.531, 4.134, 7.838], [7.082, 0.318, 10.689], [10.399, 9.663, 6.775], [6.222, 5.468, 5.499], [3.064, 0.186, 9.02], [0.46, 9.248, 13.13], [7.186, 9.444, 6.835], [1.997, 1.479, 17.85], [4.064, 10.138, 23.743], [2.505, 9.197, 18.018], [9.284, 7.701, 19.472], [9.301, 2.491, 21.741], [7.561, 7.698, 23.697], [7.566, 10.14, 23.745], [5.812, 3.739, 23.325], [5.933, 2.809, 19.647], [7.563, 1.08, 22.22], [9.613, 8.778, 17.707], [4.149, 3.067, 16.532], [4.062, 2.445, 23.692], [0.482, 10.317, 18.203], [4.067, 6.325, 22.219], [9.314, 10.461, 21.931], [0.109, 0.63, 16.214], [4.061, 4.888, 23.751], [0.517, 8.933, 19.733], [2.307, 2.485, 21.74], [0.567, 4.885, 23.755], [9.309, 7.739, 21.74], [5.816, 10.462, 21.928], [7.436, 1.338, 20.136], [7.802, 3.735, 19.519], [7.231, 7.112, 17.783], [2.178, 2.486, 19.691], [7.559, 6.41, 20.099], [0.52, 3.709, 20.036], [5.816, 8.99, 23.317], [5.809, 2.488, 21.737], [3.876, 5.039, 17.298], [7.562, 4.89, 23.755], [9.384, 2.457, 19.586], [9.526, 6.049, 18.104], [0.557, 2.443, 23.696], [9.311, 3.74, 23.33], [5.913, 7.592, 19.422], [5.815, 5.209, 21.935], [4.081, 1.755, 19.948], [7.564, 6.328, 22.225], [5.991, 1.596, 18.049], [9.743, 7.746, 14.997], [2.317, 8.987, 23.318], [0.567, 6.322, 22.223], [7.234, 10.498, 18.52], [2.045, 6.503, 17.827], [2.323, 7.734, 21.733], [7.556, 2.447, 23.698], [4.071, 7.696, 23.691], [9.315, 5.213, 21.943], [2.208, 7.723, 19.502], [4.063, 1.076, 22.218], [0.724, 4.99, 18.457], [0.632, 6.44, 20.052], [7.637, 8.956, 19.73], [0.604, 1.132, 20.013], [0.572, 7.693, 23.689], [6.774, 1.666, 14.693], [2.315, 5.207, 21.933], [9.314, 8.992, 23.323], [1.463, 4.559, 16.343], [5.416, 9.329, 18.415], [0.565, 10.134, 23.748], [7.662, 5.139, 18.047], [4.125, 8.53, 16.764], [4.786, 5.176, 15.337], [2.312, 10.459, 21.929], [0.562, 1.075, 22.222], [2.313, 3.739, 23.325], [4.038, 6.951, 20.142], [5.816, 7.738, 21.733], [8.71, 0.997, 15.356], [9.848, 2.568, 14.443], [5.547, 4.492, 18.506], [8.093, 8.181, 16.27], [7.423, 10.188, 16.479], [2.727, 4.14, 18.75], [5.947, 3.385, 15.471], [0.709, 2.63, 16.209], [1.043, 1.343, 12.87], [4.358, 10.367, 15.843], [7.541, 4.316, 16.326], [9.993, 3.369, 17.797], [4.784, 6.811, 14.059], [3.125, 7.538, 15.282], [8.434, 9.775, 14.071], [4.034, 1.19, 17.369], [4.677, 6.866, 17.748], [9.153, 0.816, 18.392], [1.18, 6.535, 15.302], [6.1, 10.023, 14.454]]}, "structure_after_r2SCAN": {"cell_angstrom": [10.5, 10.5, 29.0], "elements": "O O O O O O Si O O O O Si O Si O O O O O O Si Si O O O Si O O Si Si O O Si O O O Si Si O O O Si O Si O Si O O O O O Si Si Si O O Si Si O Si O Si O Si O O O Si O O O Si O O O Hf O O O Hf Hf Hf O O O Hf Hf O O O O O O O O O O O Hf O O Hf O Hf O Hf O O Hf Hf O O Hf O O Hf Hf Hf O O O O O Hf Hf Hf O O O O O O Hf O O O Hf Hf O O Hf Hf O O In O O In O O In In O O O O In O O In O O Ho Ho", "tags": "10001101011011010100010001101011110100110100101110011000110110110010001012112222121121221212222111111221211221212112211222212111121221121112221211111111111111111111", "positions_angstrom": [[8.833, 7.517, 12.402], [0.661, 9.747, 8.221], [6.392, 0.08, 5.956], [7.056, 6.276, 7.846], [9.099, 1.285, 12.047], [6.554, 4.417, 9.649], [3.548, 4.322, 8.468], [10.416, 3.551, 12.019], [1.014, 5.761, 5.598], [2.264, 8.489, 9.898], [6.229, 7.979, 12.92], [2.032, 4.522, 5.897], [3.885, 6.429, 12.148], [6.457, 9.395, 9.968], [0.21, 8.219, 6.103], [8.635, 2.031, 9.5], [8.786, 9.761, 6.946], [3.659, 5.328, 9.721], [6.623, 9.384, 8.37], [3.448, 2.837, 9.115], [7.683, 5.137, 8.777], [3.325, 9.669, 10.281], [4.848, 4.446, 7.498], [6.923, 8.059, 6.02], [3.56, 4.6, 5.245], [10.194, 6.416, 9.582], [7.201, 2.858, 11.584], [0.083, 6.417, 8.009], [0.759, 9.094, 9.667], [8.781, 2.547, 7.97], [4.952, 4.061, 11.708], [2.415, 4.202, 11.792], [1.238, 10.29, 12.168], [2.833, 10.119, 11.801], [0.452, 0.403, 5.843], [0.838, 5.7, 13.289], [10.4, 6.648, 6.399], [6.131, 1.59, 6.523], [0.677, 5.625, 10.561], [5.868, 7.914, 15.415], [1.228, 3.154, 5.448], [0.932, 4.829, 11.963], [7.602, 1.926, 7.083], [0.953, 1.858, 6.409], [10.15, 7.982, 9.956], [5.069, 4.354, 5.892], [8.728, 5.794, 9.813], [4.888, 9.354, 10.37], [7.016, 5.643, 11.962], [2.431, 1.623, 7.018], [10.278, 2.245, 7.463], [10.219, 2.178, 12.816], [7.985, 1.592, 10.915], [3.51, 1.493, 8.211], [5.62, 2.829, 5.571], [5.017, 1.381, 7.677], [7.295, 7.274, 11.927], [6.474, 4.264, 11.255], [8.871, 6.285, 5.913], [3.704, 5.066, 11.345], [0.511, 10.297, 10.719], [7.275, 6.494, 6.254], [7.123, 8.021, 10.494], [9.558, 8.474, 13.494], [2.263, 4.556, 7.509], [8.531, 4.134, 7.838], [7.086, 0.243, 10.679], [10.399, 9.663, 6.775], [6.222, 5.468, 5.499], [3.064, 0.186, 9.02], [0.509, 9.102, 13.043], [7.186, 9.444, 6.835], [2.011, 1.183, 17.621], [4.052, 9.81, 23.51], [2.473, 8.901, 17.829], [9.275, 7.379, 19.257], [9.288, 2.164, 21.509], [7.548, 7.37, 23.465], [7.554, 9.813, 23.513], [5.799, 3.411, 23.093], [5.933, 2.521, 19.422], [7.551, 0.753, 21.988], [9.603, 8.463, 17.505], [4.129, 2.814, 16.267], [4.049, 2.117, 23.46], [0.476, 9.997, 17.991], [4.054, 5.998, 21.987], [9.301, 10.134, 21.699], [0.131, 0.336, 16.009], [4.048, 4.561, 23.518], [0.496, 8.614, 19.53], [2.294, 2.157, 21.508], [0.554, 4.557, 23.523], [9.296, 7.411, 21.507], [5.803, 10.134, 21.696], [7.422, 1.032, 19.912], [7.804, 3.413, 19.259], [7.196, 6.789, 17.554], [2.178, 2.177, 19.465], [7.542, 6.085, 19.865], [0.513, 3.387, 19.825], [5.804, 8.662, 23.085], [5.797, 2.161, 21.505], [3.85, 4.768, 17.075], [7.549, 4.562, 23.522], [9.38, 2.141, 19.351], [9.521, 5.736, 17.869], [0.544, 2.115, 23.463], [9.298, 3.412, 23.097], [5.893, 7.271, 19.2], [5.803, 4.882, 21.703], [4.082, 1.447, 19.712], [7.551, 6.001, 21.993], [5.999, 1.32, 17.825], [9.768, 7.552, 14.847], [2.305, 8.659, 23.086], [0.555, 5.995, 21.99], [7.212, 10.193, 18.328], [2.012, 6.209, 17.62], [2.31, 7.406, 21.501], [7.544, 2.119, 23.466], [4.058, 7.368, 23.458], [9.302, 4.885, 21.71], [2.189, 7.409, 19.293], [4.051, 0.748, 21.985], [0.715, 4.668, 18.248], [0.621, 6.116, 19.831], [7.632, 8.632, 19.502], [0.603, 0.81, 19.771], [0.559, 7.366, 23.457], [6.79, 1.421, 14.538], [2.302, 4.879, 21.7], [9.302, 8.664, 23.09], [1.515, 4.287, 16.148], [5.396, 9.037, 18.238], [0.552, 9.806, 23.516], [7.657, 4.827, 17.805], [4.115, 8.296, 16.596], [4.808, 4.948, 15.149], [2.299, 10.131, 21.697], [0.55, 0.747, 21.99], [2.3, 3.411, 23.093], [4.018, 6.612, 19.921], [5.804, 7.41, 21.501], [8.713, 0.793, 15.254], [9.832, 2.418, 14.378], [5.539, 4.203, 18.275], [8.077, 7.899, 16.083], [7.413, 9.908, 16.297], [2.723, 3.836, 18.537], [5.93, 3.152, 15.218], [0.804, 2.33, 16.014], [1.058, 1.234, 12.868], [4.347, 10.111, 15.634], [7.545, 4.029, 16.078], [10.022, 3.042, 17.571], [4.808, 6.638, 13.953], [3.09, 7.29, 15.151], [8.466, 9.609, 13.915], [4.048, 0.962, 17.135], [4.636, 6.599, 17.54], [9.136, 0.509, 18.159], [1.158, 6.326, 15.235], [6.125, 9.811, 14.332]]}, "notes_on_the_results": {"known_limit": "Where our DFT code holds a lanthanide's 4f shell in the core, it uses pslibrary's PAW files with an added f projector. That projector was set by agreement with VASP, so a repeat in VASP isn't wholly independent. "}, "run_times": ["melt and quench of 2 cells with the learned potential PET-MAD, 64 runs (164 atoms): 1,989 to 6,169 s each on 4 vCPUs (AMD EPYC, Intel Xeon).", "r²SCAN relaxation in our DFT code, 128 runs (164 atoms): 141 to 1,187 s each on 16 vCPUs (AMD EPYC, Intel Xeon).", "HSE06 single point in our DFT code, 4 runs (164 atoms): 423 to 1,317 s each on 16 vCPUs (AMD EPYC, Intel Xeon)."]}